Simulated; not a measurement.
{"formula": "VB", "space_group": "Cmcm", "property": "a calculation that gave no result", "of": {"calculation": "a core-hole calculation", "settings": {"element": "V", "functional": "hse06"}}, "method": {"name": "a core-hole calculation in HSE06, for the crystal as relaxed in r²SCAN", "program": "dft"}, "structure": {"cell": {"a": 3.031, "b": 8.004, "c": 2.957}, "sites": [["V", "4c", 0, 0.1476, 0.25], ["B", "4c", 0, 0.4373, 0.25]], "relaxed_in": "r²SCAN", "starting_structure": "a measured one from the Crystallography Open Database"}, "ground_state": {"method": "r²SCAN", "program": "dft", "energy_above_hull_meV_per_atom": 0, "magnetic_order": "none"}, "notes_on_the_results": {"notes": ["The DFT code gave no binding energy, since with the hole the supercell's moments or occupations changed by more than it allows for a hole."]}, "run_times": {"this_calculation": ["HSE06 single point (4 atoms, 864 k-points): 51 s on 16 vCPUs (AMD EPYC).", "HSE06 ΔSCF core-level binding energy from a ground state and a spin-polarised core-hole run, with its final state rejected (48 atoms, 72 k-points): 42 min on 32 vCPUs (AMD EPYC).", "Together these used 22 vCPU-hours."]}}